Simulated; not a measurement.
{"material": "amorphous GeO₂", "defect": "S in place of O", "method": "These results are calculated by density functional theory, in the hybrid HSE06 unless a key names another functional. The film is modelled by 6 periodic cells, with no surface, which were chosen from 11 for a low energy and a wide gap. First the learned potential PET-MAD-S 1.6 quenched them from the melt at about 60 K/ps, with springs to keep hot anions from pairing. r²SCAN then aged each by keeping whichever of over 100 local disturbances lowered it, and r²SCAN+rVV10 relaxed it to zero stress. Plain r²SCAN then relaxed its atoms once more. Each site is a random O atom of a cell. The film only relaxes about the defect, and isn't melted or annealed with it, so an impurity that was there during growth may be bonded otherwise. Our plane-wave PAW DFT code relaxed each charge at fixed volume and spin, first in r²SCAN (500 eV) from distorted starts and from the neighbouring charges' structures, and then in HSE06 (450 eV) from the best of those, at the k-point (¼, ¼, ¼), with Γ too for the band edges. Spin–orbit coupling and zero-point motion are left out. Charged cells have Kumagai and Oba's correction, and vertical levels that of Gake et al., both in our own code, with the film's dielectric constants from perturbation theory in r²SCAN, at Γ in one to three of its cells.", "known_error": "In our tests, mostly on vacancies, H and main-group guests in oxides and nitrides, a site's thermodynamic level in HSE06 moved by 0.05 eV in VASP at the same structures (root mean square), by 0.2 in a cell four times as large, and by 0.2 with 60% more starts, which moved a mean of six sites by 0.1. Most hardly moved, and a few by 1 eV or more. Those starts moved HSE06's vertical levels by 0.4 eV, and formation energies in both HSE06 and r²SCAN by 0.2, apart from two sites in Si₃N₄. Where we compared them, HSE06's gaps of such cells lay from about 1.5 eV under measured ones (SiO₂ and AlN) to about 1 over (Nb₂O₅), so whether a level near an edge is in a real film's gap isn't settled.", "check_against_measurements": "In HSE06, eleven vertical levels in amorphous oxides were 0.9 eV from measured absorption, photoemission and detrapping energies (root mean square), which misses our bar of 0.6, though an absorption also has the attraction that these leave out. The error in a change was 1.2 eV, against 2.1 for predicting none. HSE06's thermodynamic levels in two silicate glasses failed against redox potentials in melts: under 80% of pairs were in order, and changes were worse than predicting none. A melt compensates each charge and these cells don't, and the errors follow the defect's charge, by about 1 eV for each unit.", "definitions": "A level is the Fermi level at which two relaxed charges are equal in energy, whatever barrier lies between them. A vertical level keeps the atoms of its first charge, and has no attraction between electron and hole. Each method's edges are its own highest filled and lowest empty levels of the same cell with nothing added. They can be tail states, and they and the film's own traps can lie on the miscoordinated atoms that a fast quench leaves. U is the level at which a charge gains an electron less that at which it loses one. It is given only at sites where every carrier is on or beside the defect, so its mean needn't be the difference of the mean levels. A carrier counts as spread if under about half of it lies in a sphere of 15 atoms' volume. So small a cell can't hold a shallow, hydrogen-like state. A state with no unpaired electron is spin-restricted. Each method has its own state of each charge, which is the lowest that it found, except that one with a spread carrier has to be 0.7 eV lower to count, and one with a carrier trapped elsewhere 0.5 eV. Charges that weren't tried can be lower, as the film itself can trap further carriers. A bond is any contact within 0.45 Å of the covalent radii's sum that no third atom bridges at over 80°. Formation energies have the Fermi level at the method's own valence edge, and exchange atoms with orthorhombic S₈ and O₂ molecules. They leave out what the glass itself gained, where undoing the defect shows a gain. An atom's spin or share is that in its Voronoi cell.", "charges_tried": ["+2", "+1", "0", "−1"], "site": "6 of 6", "place_angstrom": [9.58, 0.33, 5.34], "bonds_of_the_O_that_was_there_in_r2scan": "Ge at 1.74, Ge at 1.75 Å", "the_host_cells_atoms_by_number_of_bonds_in_r2scan": {"Ge": {"4": 36}, "O": {"2": 72}}, "structure_before_relaxing_made_from_the_r2scan_host": {"lattice_angstrom": [[12.216, -0.336, -0.375], [-0.352, 12.298, 0.174], [-0.378, 0.186, 11.481]], "positions_angstrom": {"Ge1": [4.86, 0.44, 0.19], "Ge2": [6.83, 8.52, 10.1], "Ge3": [-0.54, 3.35, 10.43], "Ge4": [0.73, 9.36, 10.86], "Ge5": [4.32, 2.21, 8.97], "Ge6": [9.07, 8.0, 1.31], "Ge7": [1.39, 0.42, 5.83], "Ge8": [5.92, 10.61, 8.27], "Ge9": [1.84, 3.31, 5.37], "Ge10": [2.24, 6.26, 4.77], "Ge11": [1.4, 2.48, 8.1], "Ge12": [11.34, 9.26, 7.46], "Ge13": [0.03, 0.58, 3.05], "Ge14": [2.13, 7.08, 8.0], "Ge15": [7.05, 9.04, 5.98], "Ge16": [1.27, 8.75, 3.51], "Ge17": [6.58, 1.39, 7.22], "Ge18": [6.08, 2.75, 1.65], "Ge19": [10.29, 5.98, 3.48], "Ge20": [3.29, 4.46, 1.14], "Ge21": [4.14, 5.23, 9.86], "Ge22": [1.81, 9.72, 6.42], "Ge23": [4.03, 10.02, 10.54], "Ge24": [-0.35, 6.58, 10.3], "Ge25": [3.63, 7.49, 2.4], "Ge26": [1.88, 1.79, 1.03], "Ge27": [6.91, 4.95, 11.27], "Ge28": [7.38, 5.02, 2.96], "Ge29": [11.21, 3.07, 3.67], "Ge30": [9.01, 1.97, 5.55], "Ge31": [6.43, 7.96, 3.19], "Ge32": [9.42, 6.96, 6.29], "Ge33": [11.46, 10.01, 1.29], "Ge34": [9.22, 1.82, 8.48], "Ge35": [9.28, 11.52, 6.87], "Ge36": [8.71, 6.24, 9.04], "O37": [11.63, 1.87, 2.5], "O38": [2.03, 3.4, 1.7], "O39": [2.29, 3.55, 7.04], "O40": [2.88, 4.55, 10.86], "O41": [0.54, 10.41, 0.48], "O42": [0.18, 3.42, 8.85], "O43": [-0.02, 9.72, 9.33], "O44": [9.75, 2.62, 7.01], "O45": [10.88, 11.55, 1.84], "O46": [1.59, 0.6, 2.27], "O47": [3.52, 6.52, 8.88], "O48": [2.37, 8.69, 2.14], "O49": [0.56, 1.89, -0.12], "O50": [5.15, 1.23, 10.16], "O51": [1.99, 6.26, 6.47], "O52": [7.41, 7.42, 8.84], "O53": [8.11, 7.6, -0.08], "O54": [2.33, 1.67, 4.97], "O55": [-0.35, 4.98, 11.04], "O56": [7.47, 2.04, 8.59], "O57": [10.27, 6.95, 2.03], "O58": [6.99, 3.31, 3.04], "O59": [6.51, 3.29, 11.62], "O60": [4.78, 3.91, 1.82], "O61": [9.41, 0.08, 8.22], "O62": [2.63, 1.84, 9.15], "O63": [5.15, 8.23, 2.01], "O64": [6.4, 11.95, 7.29], "O65": [4.89, 1.72, 7.39], "O66": [8.73, 5.37, 3.98], "O67": [9.08, 5.65, 7.42], "O68": [2.01, 11.43, 6.69], "O69": [8.31, 10.18, 6.35], "O70": [6.22, 6.23, 3.46], "O71": [10.04, 9.28, 0.63], "O72": [10.02, 8.15, 7.45], "O73": [4.78, 3.89, 8.95], "O74": [5.81, 9.23, 7.19], "O75": [5.75, 1.04, 1.59], "O76": [2.24, 9.49, 4.76], "O77": [9.56, 2.81, 4.15], "O78": [-0.15, 12.2, 4.83], "O79": [3.34, 1.26, 0.28], "O80": [10.88, 10.87, 7.05], "O81": [10.2, 6.75, 9.81], "O82": [3.65, 7.04, 4.11], "O83": [11.3, 4.65, 2.97], "O84": [0.3, 7.75, 11.42], "O85": [0.6, 6.76, 8.8], "O86": [2.43, 4.57, 4.33], "O87": [7.99, 8.47, 2.6], "O88": [8.1, 4.91, 10.01], "O89": [4.17, 11.19, 11.86], "O90": [10.01, 2.49, 9.87], "O91": [5.13, 8.65, 10.6], "O92": [2.62, 8.74, 7.64], "O93": [0.89, 7.09, 3.99], "O94": [7.26, 2.0, 5.72], "O95": [0.08, 3.34, 5.4], "O96": [2.45, 9.33, 10.61], "O97": [4.36, 10.87, 9.03], "O98": [10.63, 6.73, 5.05], "O99": [-0.19, 9.58, 3.14], "O100": [7.88, 5.41, 1.32], "O101": [7.87, 7.52, 5.71], "O102": [6.14, 9.1, 4.48], "O103": [7.12, 10.16, 9.5], "O104": [0.17, 9.12, 6.52], "O105": [5.48, 5.87, 10.8], "O106": [0.64, 1.18, 7.22], "O107": [3.06, 6.14, 1.46], "S108": [9.58, 0.33, 5.34]}}, "gap_in_hse06_ev": 5.16, "gap_in_r2scan_ev": 3.88, "levels": [{"charges": "+2/+1", "above_valence_edge_in_hse06_ev": 2.6, "below_conduction_edge_in_hse06_ev": 2.56, "above_valence_edge_in_r2scan_ev": 1.59}, {"charges": "+1/0", "above_valence_edge_in_hse06_ev": 1.22, "below_conduction_edge_in_hse06_ev": 3.94, "above_valence_edge_in_r2scan_ev": 0.44}, {"charges": "0/−1", "above_valence_edge_in_hse06_ev": 5.95, "below_conduction_edge_in_hse06_ev": -0.79, "above_valence_edge_in_r2scan_ev": 4.9, "notes_on_hse06": ["Here it lies above the conduction edge, so charge −1 is at best metastable."]}, {"charges": "+2/0", "above_valence_edge_in_hse06_ev": 1.91, "below_conduction_edge_in_hse06_ev": 3.25, "above_valence_edge_in_r2scan_ev": 1.02}], "vertical_levels": [{"from_charge": "+1", "to_charge": "0", "above_valence_edge_in_hse06_ev": 2.61, "below_conduction_edge_in_hse06_ev": 2.55}, {"from_charge": "0", "to_charge": "+1", "above_valence_edge_in_hse06_ev": 0.11, "below_conduction_edge_in_hse06_ev": 5.04}, {"from_charge": "−1", "to_charge": "0", "above_valence_edge_in_hse06_ev": 3.98, "below_conduction_edge_in_hse06_ev": 1.18}], "u_by_charge_in_hse06_ev": {"+1": -1.38, "0": 4.73}, "states_in_hse06": [{"charge": "+2", "unpaired_electrons": 0, "carriers": "on or beside the defect", "lowest_of_the_charges_tried_at_fermi_levels": "below 1.91 eV", "formation_energy_in_r2scan_ev": 0.36, "correction_included_in_hse06_ev": 1.31, "bonds_of_the_added_S": "O at 1.59, Ge at 2.41, Ge at 2.43 Å", "new_bonds_between_anions": ["O69–S108 at 1.59 Å"], "other_minima": [{"uncorrected_energy_over_this_in_hse06_ev": 0.17, "unpaired_electrons": 0}], "unpaired_electrons_tried_in_either_method": [0, 2], "starts": {"HSE06": 2, "r²SCAN": 16}, "largest_force_ev_per_angstrom": 0.029, "relaxed_positions_of_atoms_that_moved_over_0.15_angstrom": {"Ge2": [7.03, 8.43, 10.0], "Ge4": [0.88, 9.27, 11.09], "Ge7": [1.53, 0.46, 5.77], "Ge8": [5.79, 10.62, 8.19], "Ge12": [11.28, 9.4, 7.96], "Ge15": [6.88, 9.17, 5.61], "Ge16": [1.06, 8.63, 3.53], "Ge17": [6.56, 1.51, 7.31], "Ge20": [3.37, 4.47, 1.0], "Ge21": [4.26, 5.35, 9.72], "Ge22": [1.6, 9.87, 6.52], "Ge23": [4.16, 10.01, 10.64], "Ge24": [-0.18, 6.53, 10.34], "Ge25": [3.43, 7.44, 2.32], "Ge26": [1.97, 1.57, 0.91], "Ge29": [11.19, 2.92, 3.79], "Ge30": [9.07, 1.48, 5.79], "Ge31": [6.25, 7.89, 2.94], "Ge32": [9.46, 7.15, 6.26], "Ge34": [9.1, 1.94, 8.87], "Ge35": [8.76, 11.22, 8.56], "Ge36": [8.87, 6.22, 8.97], "O38": [2.41, 3.14, 1.52], "O40": [2.98, 4.72, 10.73], "O42": [0.05, 3.29, 8.85], "O43": [0.31, 9.35, 9.44], "O44": [9.88, 1.86, 7.27], "O47": [3.68, 6.65, 8.74], "O48": [2.19, 8.68, 2.19], "O50": [5.12, 1.38, 10.16], "O52": [7.58, 7.44, 8.71], "O53": [8.34, 7.54, -0.22], "O55": [-0.15, 4.96, 11.11], "O56": [7.45, 2.41, 8.53], "O59": [6.7, 3.32, 11.58], "O60": [4.99, 4.14, 1.55], "O61": [9.02, 0.28, 9.44], "O62": [2.6, 2.0, 9.24], "O63": [4.95, 8.07, 1.78], "O64": [6.57, 12.08, 7.73], "O67": [9.13, 5.77, 7.29], "O68": [2.27, 11.48, 6.41], "O69": [7.69, 10.8, 5.46], "O72": [10.01, 8.36, 7.39], "O73": [4.81, 3.97, 8.83], "O74": [5.81, 9.39, 6.98], "O75": [5.58, 1.19, 1.54], "O76": [1.85, 9.24, 4.94], "O77": [9.71, 2.17, 4.37], "O79": [3.17, 0.59, 0.13], "O80": [10.32, 10.57, 8.86], "O81": [10.4, 6.72, 9.65], "O83": [11.09, 4.5, 3.11], "O84": [0.41, 7.65, 11.54], "O85": [0.77, 6.56, 8.86], "O87": [7.8, 8.47, 2.39], "O89": [4.6, 11.22, 11.8], "O90": [10.0, 2.83, 10.02], "O91": [5.41, 8.78, 10.44], "O92": [2.37, 8.8, 7.66], "O93": [0.79, 6.93, 3.91], "O94": [7.35, 1.77, 5.78], "O96": [2.63, 9.3, 10.93], "O99": [-0.36, 9.52, 3.16], "O101": [8.0, 7.87, 5.59], "O102": [5.88, 9.01, 4.24], "O103": [7.35, 10.12, 9.15], "O104": [-0.09, 10.16, 6.88], "O105": [5.65, 5.94, 10.62], "O106": [0.79, 1.05, 7.25], "O107": [2.85, 6.02, 1.52], "S108": [9.35, -0.92, 5.99]}}, {"charge": "+1", "unpaired_electrons": 1, "carriers": "on or beside the defect", "formation_energy_in_r2scan_ev": 1.96, "correction_included_in_hse06_ev": 0.39, "bonds_of_the_added_S": "Ge at 2.29, Ge at 2.29 Å", "atoms_with_most_spin": [{"atom": "S108", "spin": 0.8}, {"atom": "O69", "spin": 0.11, "from_the_added_atom_angstrom": 2.6, "bonds": "Ge at 1.75, Ge at 1.78 Å"}], "other_minima": [{"uncorrected_energy_over_this_in_hse06_ev": 0.2, "unpaired_electrons": 1}], "unpaired_electrons_tried_in_either_method": [1], "starts": {"HSE06": 2, "r²SCAN": 18}, "largest_force_ev_per_angstrom": 0.03, "relaxed_positions_of_atoms_that_moved_over_0.15_angstrom": {"Ge4": [0.86, 9.21, 11.02], "Ge7": [1.57, 0.44, 5.75], "Ge12": [11.38, 9.23, 7.74], "Ge34": [9.05, 1.95, 8.55], "Ge35": [9.15, 11.32, 7.46], "O42": [0.0, 3.18, 8.81], "O43": [0.3, 9.34, 9.38], "O56": [7.33, 2.23, 8.47], "O61": [9.08, 0.19, 8.48], "O68": [2.27, 11.47, 6.5], "O69": [8.23, 10.18, 6.51], "O76": [2.11, 9.37, 4.82], "O80": [10.57, 10.7, 8.18], "O84": [0.39, 7.6, 11.51], "O85": [0.67, 6.57, 8.84], "O92": [2.46, 8.74, 7.63], "O94": [7.23, 1.86, 5.67], "O96": [2.58, 9.22, 10.87], "O104": [0.01, 9.77, 6.61], "O106": [0.73, 1.04, 7.16], "S108": [9.82, -0.13, 5.19]}}, {"charge": "0", "unpaired_electrons": 0, "lowest_of_the_charges_tried_at_fermi_levels": "above 1.91 eV", "formation_energy_in_r2scan_ev": 2.4, "bonds_of_the_added_S": "Ge at 2.18, Ge at 2.19 Å", "unpaired_electrons_tried_in_either_method": [0], "starts": {"HSE06": 1, "r²SCAN": 12}, "largest_force_ev_per_angstrom": 0.006, "relaxed_positions_of_atoms_that_moved_over_0.15_angstrom": {"Ge15": [7.01, 8.94, 6.08], "Ge30": [8.88, 1.99, 5.46], "O37": [11.48, 1.84, 2.55], "O44": [9.7, 2.47, 6.94], "O69": [8.21, 9.99, 6.77], "O77": [9.53, 3.01, 4.23], "O94": [7.14, 2.1, 5.74], "S108": [9.35, -0.01, 4.75]}}, {"charge": "−1", "unpaired_electrons": 1, "carriers": "on or beside the defect", "formation_energy_in_r2scan_ev": 7.3, "correction_included_in_hse06_ev": 0.19, "bonds_of_the_added_S": "Ge at 2.15, Ge at 2.52 Å", "atoms_with_most_spin": [{"atom": "Ge35", "spin": 0.31, "from_the_added_atom_angstrom": 2.5, "bonds": "O at 1.78, O at 1.80, O at 1.90, S at 2.52 Å"}, {"atom": "S108", "spin": 0.3}, {"atom": "O61", "spin": 0.17, "from_the_added_atom_angstrom": 4.2, "bonds": "Ge at 1.74, Ge at 1.90 Å"}], "other_minima": [{"uncorrected_energy_over_this_in_hse06_ev": -0.2, "unpaired_electrons": 1, "carriers": "some spread over the cell"}], "unpaired_electrons_tried_in_either_method": [1], "starts": {"HSE06": 2, "r²SCAN": 12}, "largest_force_ev_per_angstrom": 0.036, "relaxed_positions_of_atoms_that_moved_over_0.15_angstrom": {"Ge13": [-0.1, 0.61, 3.13], "Ge30": [8.98, 1.79, 5.4], "Ge34": [9.25, 1.63, 8.48], "Ge35": [9.14, 11.53, 6.93], "O44": [9.78, 2.24, 6.92], "O46": [1.46, 0.68, 2.31], "O61": [9.49, -0.09, 8.53], "O69": [8.25, 9.98, 6.7], "O77": [9.58, 3.08, 4.37], "O79": [3.22, 1.08, 0.3], "S108": [9.46, -0.02, 4.35]}}]}